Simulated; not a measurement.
{"material": "amorphous Si₅₅Ge₄₅ oxide", "family": "silicate glasses and oxynitrides", "design": {"base": "Si", "second": "Ge", "second_percent": 45, "third": null, "third_percent": 0, "fourth": null, "fourth_percent": 0, "nitrogen": 0}, "nominal_atomic_percent": {"Ge": 15.0, "O": 66.67, "Si": 18.33}, "method": "The learned potential PET-MAD-S 1.6 cooled 6 melts of about 100 atoms (starting temperature 3700 to 4300 K) at 82 to 94 K/ps, with its pressure corrected to DFT's, to 45% of their starting temperature, and then to 300 K in a few ps. r²SCAN+rVV10 then relaxed each glass's atoms and volume at 0 K. Springs kept the hot anions from pairing. So fast a quench leaves more disorder than a real glass has, and the composition may really crystallise or unmix. VASP then calculated the cells in r²SCAN+rVV10 at one k-point, without spin. A cell counts as relaxed if no force is over 0.15 eV/Å. A learned potential proposes how the ions follow a strain or a field, and directions in which it slides are pinned. That can leave one cell's modulus a fifth too high. The moduli are Voigt's averages, an upper bound. Neighbours are counted within 1.32 times the cation's usual distance to its three nearest anions, and their means are over the cations. The mean bond length averages each kind of bond's median. The formation energy is from the elements' crystals and molecules, whose runs had their own cutoff and k-meshes, with no correction. The electrons' responses are plain r²SCAN's. The spectrum is of independent electrons on a finer mesh, with the empty bands raised by HSE06's shift. Tauc's line is fitted where α is 30,000 to 200,000 per cm, and no gap is given where it ends well below the cells' lowest transitions. The index is at 633 nm, from ε∞ in a finite field, with that spectrum's dispersion.", "check_against_measurements": {"summary": "Against measurements on dense films and bulk glasses of oxides and oxynitrides, this method's mean error, and its root-mean-square error in a change, were: density 1% low and 5% (45 cases); Young's modulus 18% low and 21% (29 cases); index 1% high and 3% (34 cases); dielectric constant κ 3% low and 37% (76 cases); Tauc gap 13% low and 23% (31 cases, and 1 with no value). Over amorphous materials of all sorts, they were 1% high and 2% for 50 bond lengths, and 1% high and 13% for 53 coordination numbers. No formation energy or thermal conductivity was compared.", "properties": {"density": {"bar": "met", "least_change_taken_as_resolved": "12%"}, "Young's modulus": {"bar": "missed, with an error in a change of 21% (23% among films), against a bar of 11% and 64% for predicting no change", "least_change_taken_as_resolved": "26%"}, "refractive index": {"bar": "missed, with an error in a change of 4.1% among films, against a bar of 3.5% and 19% for predicting no change", "least_change_taken_as_resolved": "7%"}, "dielectric constant κ": {"bar": "missed, with an error in a change of 37% (45% among films), against a bar of 15% and 90% for predicting no change", "least_change_taken_as_resolved": "57%"}, "Tauc gap": {"bar": "missed, with an error in a change of 23%, against a bar of 9% and 39% for predicting no change", "least_change_taken_as_resolved": "26%"}, "mean bond length": {"bar": "missed, with an error in a change of 2.7% among films, against a bar of 2% and 22% for predicting no change", "least_change_taken_as_resolved": "4%"}, "mean coordination number": {"bar": "missed, with an error in a change of 13% (15% among films), against a bar of 10% and 69% for predicting no change", "least_change_taken_as_resolved": "17%"}}}, "density_g_per_cm3": {"mean": 2.826, "standard_error": 0.05, "cells": 6}, "youngs_modulus_gpa": {"mean": 54.773, "standard_error": 2.677, "cells": 6}, "refractive_index": {"mean": 1.528, "standard_error": 0.01, "cells": 4}, "static_dielectric_constant": {"mean": 4.435, "standard_error": 0.125, "cells": 4}, "tauc_gap_ev": {"mean": 5.909, "standard_error": 0.21, "cells": 4}, "mean_coordination": {"mean": 4.0, "standard_error": 0.008, "cells": 6}, "mean_bond_length_angstrom": {"mean": 1.677, "standard_error": 0.001, "cells": 6}, "formation_energy_ev_per_atom": {"mean": -2.408, "standard_error": 0.006, "cells": 6}, "reuss_lower_bound_on_youngs_modulus_gpa": 42.555, "neighbours": {"Ge": {"O": {"number": 4.0, "median_distance_angstrom": 1.746}}, "O": {"Ge": {"number": 0.9, "median_distance_angstrom": 1.746}, "Si": {"number": 1.1, "median_distance_angstrom": 1.621}}, "Si": {"O": {"number": 4.0, "median_distance_angstrom": 1.621}}}, "spectrum": {"note": "Near and below the gap it includes the defect states that so fast a quench leaves.", "photon_energy_ev": [4.9, 5.4, 5.9, 6.4, 6.9, 7.4, 7.9, 8.4, 8.9], "epsilon_2": [0.0, 0.0, 0.013, 0.083, 0.254, 0.549, 0.819, 0.95, 0.976]}, "notes_on_the_results": {"remarks": ["HSE06's highest filled and lowest empty levels at Γ, which may be a defect's, lie 5.98, 5.63, 5.98, 6.09 eV apart in the cells. It puts the six levels on each side of the gap 1.37 eV further apart, on average, than r²SCAN does.", "Tauc's line is fitted to the cells' mean r²SCAN spectrum of independent electrons, raised by that much, where α is 30,000 to 200,000 cm⁻¹. α first reaches 10,000 cm⁻¹ at 6.30 eV and 100,000 cm⁻¹ at 7.30 eV.", "The cells' own indices are 1.504, 1.552, 1.530, 1.526, and those cells' mean density is 2.867 g/cm³."]}, "run_times": ["melt and quench on the learned potential PET-MAD-S 1.6 (with VASP's single points, to correct its pressure), 6 runs (99 to 102 atoms): 4,145 to 9,269 s each on 4 vCPUs (AMD EPYC, Intel Xeon).", "r²SCAN+rVV10 relaxation in VASP, 6 runs (99 to 102 atoms): 700 to 1,730 s each on 16 vCPUs (AMD EPYC, Intel Xeon).", "r²SCAN response to a field in VASP, 4 runs (99 to 102 atoms): 1,084 to 2,970 s each on 16 vCPUs (AMD EPYC, Intel Xeon).", "r²SCAN+rVV10 force constants in VASP, 4 runs (99 to 102 atoms): 1,017 to 1,683 s each on 16 vCPUs (AMD EPYC, Intel Xeon).", "r²SCAN+rVV10 elastic constants in VASP, 6 runs (99 to 102 atoms): 1,732 to 3,331 s each on 16 vCPUs (AMD EPYC, Intel Xeon).", "HSE06 levels in VASP, 4 runs (99 to 102 atoms): 198 to 269 s each on 16 vCPUs (AMD EPYC, Intel Xeon).", "r²SCAN optical spectrum in VASP, 4 runs (99 to 102 atoms): 533 to 1,313 s each on 16 vCPUs (AMD EPYC, Intel Xeon).", "r²SCAN response to a field in VASP (again, by damped steps, as the Born charges had missed their sum rule), 2 runs (99 atoms): 1,454 to 3,279 s each on 16 vCPUs (AMD EPYC, Intel Xeon)."]}